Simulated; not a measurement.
{"formula": "Rb2S", "space_group": "Fm-3m", "property": "relaxed structure and ground state", "method": {"name": "AM05", "program": "VASP 6.6.1", "in_general": "The crystal is relaxed with density functional theory in VASP, a plane-wave PAW code, using AM05, a GGA functional, with spin. DFT starts from a learned potential's guess (PET-MAD or PET-OMat) where that lies near the starting structure, and from the starting structure too where the guess goes far. A few collinear magnetic orders are tried wherever a moment survives, and the relaxation keeps the starting symmetry unless such an order lowers it. All this is at 0 K, for perfectly ordered crystals, without zero-point energy, spin–orbit coupling, a Hubbard U or long-range dispersion forces. VASP gives the energies, forces and stresses, and our own optimiser moves the atoms and the cell, with the stress corrected for the finite cutoff."}, "values": {"volume_Å3_per_atom": 39.04, "density_g_per_cm3": 2.88, "band_gap_eV": 2.11, "least_direct_gap_eV": 2.49, "magnetic_order": "none"}, "structure": {"cell": {"a": 7.766}, "sites": [["Rb", "8c", 0.25, 0.25, 0.25], ["S", "4a", 0, 0, 0]], "relaxed_in": "AM05", "starting_structure": "a measured one from the Crystallography Open Database", "before_relaxation": {"space_group": "Fm-3m", "cell": {"a": 7.65}, "sites": [["Rb", "8c", 0.25, 0.25, 0.25], ["S", "4a", 0, 0, 0]]}}, "measured": ["Measured at an unlisted temperature: a = 7.650 Å (Wyckoff, Crystal Structures, volume 1, 1963; COD 9009068). The relaxed volume is 4.6% larger."], "notes_on_the_results": {"notes": ["Relaxed Rb₂S: space group Fm-3m, 3 atoms in the primitive cell, 39.04 Å³ per atom, 2.88 g/cm³", "Neighbours: Rb has 4 S at 3.36 Å [RbS₄ tetrahedron]. S has 8 Rb at 3.36 Å [SRb₈ cube]. The shortest Rb–Rb distance is 3.88 Å.", "Elemental S couldn't be calculated in AM05, so there is no formation energy.", "Magnetism: no moments survive from a start with parallel spins.", "Band gap (AM05): 2.11 eV, indirect, from X to Γ. The least direct gap is 2.49 eV, at Γ."]}, "run_times": {"this_calculation": ["VASP, AM05 single point (3 atoms, 4×4×4 k-mesh, spin-polarised, light settings): 17 s on 16 vCPUs (Intel Xeon).", "The learned potential PET-OMat, finite-difference Hessian to precondition DFT's relaxation, 2 runs (3 atoms): 7 s each on 4 vCPUs (Intel Xeon).", "VASP, AM05 relaxation, 2 runs (3 atoms, 3 steps): 29 s (4×4×4 k-mesh) and 36 s (6×6×6 k-mesh) on 16 vCPUs (Intel Xeon).", "VASP, AM05 single point with band energies (3 atoms, 5×5×5 k-mesh, bands at 38 k-points): 19 s on 16 vCPUs (Intel Xeon).", "Together these used 28 vCPU-minutes."]}}